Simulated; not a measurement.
{"formula": "K6Te2Se", "space_group": "Immm", "property": "refractive index and optical absorption", "method": {"name": "r²SCAN+rVV10 by independent particles, moved to HSE06's gap, without excitons, local fields, phonons or spin–orbit coupling", "program": "dft", "known_error": "In our tests on 54 crystals with direct gaps over 1.2 eV, it missed the refractive index measured below the gap by 3% on average, while Abbe numbers were about a quarter too high, and absorption near the edge was often only half the measured."}, "notes": ["If p, d or f levels of Te form a band edge, spin–orbit coupling mixes them, which can brighten a weak or forbidden transition, though not one that parity forbids, and can shrink the spread between polarisations.", "The onsets share the error of HSE06's gap. In our tests on 150 semiconductors to which it gave 1 to 4 eV, HSE06 missed the measured gap by 0.3 eV on average, and was up to about 1 eV too narrow in ionic ones.", "The remaining notes are on the crystal's structure and ground state.", "The gap in r²SCAN+rVV10 is typically 20 to 30% too narrow, by our tests.", "With spin–orbit coupling a gap in r²SCAN+rVV10 is usually too narrow, so it needn't be nearer the real one than the gap without."], "caution": "Some of these results are doubtful; see the notes after them.", "structure": {"cell": {"a": 5.625, "b": 7.97, "c": 16.844}, "sites": [["K", "4g", 0, 0.2646, 0], ["K", "8l", 0, 0.2427, 0.3389], ["Te", "4i", 0, 0, 0.1654], ["Se", "2c", 0.5, 0.5, 0]], "relaxed_in": "r²SCAN+rVV10", "starting_structure": "a calculated one from the Alexandria database"}, "values": {"refractive_index_at_long_wavelengths": 1.86, "electronic_permittivity": 3.45, "refractive_index_at_589_nm": 1.97, "refractive_index_at_589_nm_by_polarisation": {"along a": 1.96, "along b": 1.97, "along c": 1.97}, "birefringence_at_long_wavelengths": 0.002, "birefringence_at_589_nm": 0.003, "abbe_number": 9.7, "onset_of_direct_absorption_at_1_per_μm_eV": 3.07, "onset_above_band_gap_eV": 0.14, "onset_of_direct_absorption_at_10_per_μm_eV": 3.74, "direct_absorption_at_589_nm_per_μm": 0, "efficiency_of_an_ideal_solar_cell_0.5_μm_thick_by_direct_absorption_percent": 4.0}, "ground_state": {"method": "r²SCAN+rVV10", "program": "dft", "energy_above_hull_meV_per_atom": 6, "magnetic_order": "none"}, "notes_on_the_results": {"notes": ["Every transition is moved up by 0.48 eV, which makes the least direct gap 2.93 eV, as in HSE06. That is also its band gap.", "The transition across r²SCAN+rVV10's least direct gap, at Γ, is weak: its Kane energy 2|p|²/m is 0.75 eV, as a mean over polarisations (2.3 along a, 0.00 along b and 0.00 along c). That is summed over the 2 transitions within about 0.03 eV of the lowest. The first transition at that point whose mean Kane energy is 1 eV or more lies 0.14 eV higher.", "Some polarisation reaches 1 per μm at 3.00 eV, and at 3.08 eV all of them do, a spread of 0.09 eV. By axis, it is first reached at 3.00 eV along a, 3.08 eV along b and 3.07 eV along c.", "Up to 10 eV, the mean ε₂, smoothed by 0.1 eV, has peaks of 5.2 at 4.6 eV, 6.4 at 5.9 eV, 2.6 at 8.0 eV and 2.5 at 8.7 eV.", "Sunlight (AM1.5G) offers 2.3 mA/cm² above the band gap of 2.93 eV, of which a film 500 nm thick on a mirror, with no reflection at its front, absorbs 1.7. With only the radiative loss of a perfect absorber with that gap, a film's efficiency would be 4.0%.", "Spin–orbit coupling, which is left out, narrows the least direct gap by 0.15 eV, and may move the onsets by as much."]}, "run_times": {"this_property": ["HSE06 single point with band energies (9 atoms, 32 k-points, bands at 3 k-points): 22 s on 16 vCPUs (Intel Xeon).", "r²SCAN+rVV10 single point with independent-particle optics (9 atoms, 48 k-points, 114 bands, k·p interpolation between the k-points): 87 s on 4 vCPUs (Intel Xeon).", "r²SCAN+rVV10 single point with independent-particle optics (9 atoms, 48 k-points, 1 k-point for the optics, 21 empty bands): 31 s on 4 vCPUs (Intel Xeon).", "Together these used 14 vCPU-minutes."]}}